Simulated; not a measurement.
{"defect": "a vacancy of O", "passivant": "NH", "place": "0.9 Å into the amorphous SiO₂ from interface 1, the Si face, (0001), of 4H-SiC under nitrided SiO₂", "stack": "nitrided SiO₂ on the polar faces of 4H-SiC", "series": ["the passivants of one O vacancy (at O268, a vacancy of O) in a stack of nitrided SiO₂ on the polar faces of 4H-SiC, by the passivant"], "model": "The clean cell has 283 atoms and is 11.1 × 11.1 Å in the plane. It repeats 15 Å of 4H-SiC and 12 Å of amorphous SiO₂, with no vacuum. In the plane the 4H-SiC has r²SCAN's lattice constant (a = 3.078 Å). The film is one small, fully bonded network of about 2.3 g/cm³, which stands in for the glass. It has five N atoms near interface 1, but its band edges and permittivity are taken as the pure oxide's. Interface 1 has six Si–O and five Si–N bonds to the film, with one C adatom on three Si. Interface 2 has three C–Si and three C–O bonds to the film, with eight threefold N atoms in place of C. The cell is one of 48 networks that were annealed by switching bonds under a model of springs, with three H atoms on chosen sorts of site. The learned potential PET-MAD relaxed the lowest, and r²SCAN chose among eight for a low energy, a clean gap, a small field in the channel and a usual density. The cell was aged until 47 anneals and pushes with PET-MAD proposed nothing that r²SCAN put 0.01 eV lower. r²SCAN then relaxed its atoms and its period. A real interface has many local structures, and this is only one.", "method": "Plane-wave PAW DFT in our DFT code, with waves that fade out about a cutoff of 510 eV and end at 561, the one k-point (¼, ¼, ¼) and 0.01 eV of Gaussian smearing. The meta-GGA r²SCAN and the screened hybrid HSE06 each relaxed all the atoms, at a fixed lattice. The learned potential PET-MAD, which knows no charge, relaxed 48 starts of the bare defect and 84 with the passivant, and proposed their forms. Rough neutral single points, and then the relaxed states' orbitals, suggested which charges could be stable with the Fermi level between about -1.6 and 4.7 eV on HSE06's scale below. No charge past ±4 was tried, nor past ±2 in a cell that differs from the clean one only by an O atom or an added H. This case is an exception, as its search went on to +6. r²SCAN relaxed the likeliest forms, and any that were built by rule, with the charge +2, +1 or 0 when bare and +6, +4, +3, +2, +1, 0, −1, −2, −3 or −4 with the passivant. In each charge that the bare defect or the passivated one held, it also relaxed any new form among the lowest two that another learned potential found from those forms and 32 or more distortions. For the bare and the passivated defect that search had two rounds, whose starts and forms are counted together, repeats included. The second had more and other distortions, and handed up to twice as many forms to r²SCAN. There were also starts with the guest bonded to nearby O atoms, as nitrite, sulfite or selenite, and with any H of its own as a proton beside it. HSE06 relaxed the lowest of them, and further starts. Each charge's lowest state was then solved again with a free spin and a search for lower electronic states. A charge counts only if it stays at the defect, and its periodic images are removed by this study's own solution of Komsa and Pasquarello's model for layered dielectrics. The single points are only of the charges that HSE06 holds. So small a cell can't show a shallow level. A layer's band edges are calculated apart, in the same functional on a k-mesh, and lined up by the potential at its inner atoms. They are the bulk material's, and lack a thin layer's confinement, though a monolayer's are those of the lone sheet. A crystal's have r²SCAN's shift from spin–orbit coupling, which nothing else has, and a glass's lie in the tails of its bands. No energy has vibrations or temperature.", "known_errors": "Against 10 measured activation energies of H₂'s reaction with dangling bonds and of the H's loss, with zero-point terms, HSE06 was 0.35 eV off on average (16% of their size). That missed our marks, but beat predicting no change between like cases. The others' mean misses were: HISS 0.36 eV (17%), r²SCAN 0.39 eV (18%). At the Si and Ge of a channel, its barriers counted from H₂ in the gas were on average 0.33 eV too low (21%), and its energies to free an H atom 0.48 eV too high (18%). Some of the measured barriers count from H₂ dissolved in the oxide, which could move that first error by 0.1 eV (6%) either way. Those are all in Si, SiGe, SiC or SiO₂, and no other material's, passivant's or step's energy was checked. r²SCAN's anharmonic X–H stretches were on average 2.6% from 12 measured ones, some of them on free surfaces. That failed our check, as it did no better between like cases than predicting no change. Against 10 measured levels of dangling bonds at Si and SiC under SiO₂, HSE06 was 0.58 eV off on average (28% of the gap). That failed our check, as it did no better between like cases than predicting no change. On Si its +1/0 levels were on average 0.31 eV too low (28%), and its 0/−1 levels 0.13 eV too high (12%). On SiC those of a C adatom over a second-layer C, which may not be the measured centre, were 2.01 eV too high (62%). On the hollow site, which was tried afterwards, its +1/0 level was 0.43 eV too low (13%), and its 0/−1 level 0.92 eV too high (28%). Against 46 measured levels of main-group defects in bulk crystals, placed in the middle of such stacks' channels, HSE06 gave a value for 43, and was 0.13 eV off on average (7% of the gap). That missed our marks, but beat predicting no change between like cases. Against 24 measured levels of transition metals placed likewise, HSE06 was 0.18 eV off on average (13% of the gap). That passed our check. Against 9 measured levels in insulators, which are less surely assigned, HSE06 gave a value for 7, and was 0.54 eV off on average (8% of the insulator's calculated gap), mostly too low. That missed our marks, but beat predicting no change between like cases. Against 36 measured valence offsets at insulators, HSE06 was 0.73 eV off on average (36% of their size), mostly too low. That missed our marks, but beat predicting no change between like cases. HSE06's isotropic hyperfine couplings were a median of 22% from 9 measured ones. That missed our marks, but beat predicting no change between like cases. A 4×4 k-mesh moved r²SCAN's formation energies of seven defects by up to 0.03 eV (about 1%) in a stack on Si that is 12 Å wide, and a Si vacancy's by 0.18 eV (about 5%) in one of 11 Å. The search for forms had one round unless the method says two, and it can miss a lower one, above all in a glass. After one round, a harder search put some charge over 0.1 eV lower in r²SCAN in 18 of 70 random defects, by 0.55 eV on average (19% of those formation energies) and up to 1.3. After two, a third round did so in 8 of 50 others, by 0.47 eV on average (23% of those formation energies) and up to 1.0. A state with fewer than two unpaired electrons had our DFT code's light search for lower electronic states, and its standard one lowered none of 180 such states. In 139 defects, VASP's r²SCAN levels on the same structures differed by 0.02 eV on average (0.8% of the first layer's HSE06 gap). In 73 cases drawn at random, a wider search from another seed found a passivated form over 0.1 eV lower in r²SCAN for 21, by up to 3.44 eV (74% of its binding energy). In 69 cases, VASP's r²SCAN binding energy on the same structures differed by 0.03 eV on average (0.5%).", "notes": ["In HSE06's charge +4 the group has come apart, as H285 has left it.", "In HSE06's charge +3 the group has come apart, as H285 has left it.", "In HSE06's charge +2 the group has come apart, as H285 has left it.", "In HSE06's charge +1 the group has come apart, as H285 has left it.", "In HSE06's charge 0 the group has come apart, as H285 has left it.", "In HSE06's charge −1 the group has come apart, as H285 has left it.", "In HSE06's charge −2 the group has come apart, as H285 has left it.", "Bare: The defect may have further levels in its own layer's wider gap, since a charge whose orbital lies in the bands of 4H-SiC can't be kept on it here.", "With the passivant: In HSE06 these atoms have left their sites in the clean stack, by up to 2.2 Å: in charge +4, +3, +2, +1 and 0, C181. The energies and levels of such a charge include that rearrangement.", "With the passivant: In charge +1 the atoms ended in different forms in HSE06 and r²SCAN, so part of their difference is one of structure.", "With the passivant: In HSE06's charge +4, +3, +2 and +1 the defect's rebonding has left Si168 short of a bond, about 4 Å away and 0.8 Å into the 4H-SiC from interface 1, the Si face, (0001), of 4H-SiC under nitrided SiO₂. In charge +1 an unpaired electron is centred there. In HSE06's charge +4 and +3 the defect's rebonding has left Si178 short of a bond, about 4 Å away and 1.0 Å into the 4H-SiC from interface 1, the Si face, (0001), of 4H-SiC under nitrided SiO₂. A carrier on such an atom counts as staying at the defect, but the place given and the model of the images don't follow it there. ", "With the passivant: The starts as nitrite, in charge +6, lay too high to count or didn't keep that charge at the defect, in HSE06 too.", "With the passivant: The defect may have further levels in its own layer's wider gap, since a charge whose orbital lies in the bands of 4H-SiC can't be kept on it here.", "With the passivant: At a level outside the gap of 4H-SiC, one of the two charges would in time give its carrier to those bands. It stays at the defect here, since this thin cell's gap is wider or its own atoms hold it."], "conventions": "Edges, levels and orbitals count from each functional's own valence edge of 4H-SiC, where that layer comes nearest to the bare defect. A built-in field makes that edge vary with depth, which moves any energy that changes the charge. A binding energy is what it takes to remove the passivant, and a reaction energy is negative where passivation gives energy off. An energy at an edge or at mid-gap has the Fermi level there in 4H-SiC, and each defect in its lowest held charge. Atoms keep their numbers in the clean stack, added ones follow those, and z runs across the layers. Each near atom is at its periodic image nearest the defect, so a bond may cross the cell's edge. An IAO charge is an atom's charge in our DFT code's intrinsic atomic orbitals.", "band_edges_eV": {"HSE06": {"4H-SiC": {"valence": 0.0, "conduction": 3.13}, "amorphous SiO₂": {"valence": -2.55, "conduction": 4.92}}, "HISS": {"4H-SiC": {"valence": 0.0, "conduction": 3.67}, "amorphous SiO₂": {"valence": -2.93, "conduction": 5.61}}, "TASK": {"4H-SiC": {"valence": 0.0, "conduction": 2.96}, "amorphous SiO₂": {"valence": -2.39, "conduction": 6.11}}, "r²SCAN": {"4H-SiC": {"valence": 0.0, "conduction": 2.6}, "amorphous SiO₂": {"valence": -2.12, "conduction": 4.25}}, "G₀W₀ from HSE06, in the bulk crystal, on HSE06's scale, with no like correction to the defect's levels": {"known_error": "G₀W₀'s edges aren't shown to be better than the hybrids'. It has no vertex terms or vibrations, its gap of Si is 1.41 eV, or 26% over the 1.12 measured at room temperature, and a start from r²SCAN made seven crystals' gaps 6 to 15% narrower.", "4H-SiC": {"valence": -0.68, "conduction": 3.01}}}, "binding_energy_eV": {"against a free NH radical": {"with both in charge +2": {"HSE06": 7.75, "HISS": 7.93, "r²SCAN": 7.81}, "with both in charge +1": {"HSE06": 7.19, "HISS": 7.47, "r²SCAN": 7.25}, "with both in charge 0": {"HSE06": 6.46, "HISS": 6.67, "r²SCAN": 6.62}, "at the valence edge": {"HSE06": 7.75, "HISS": 7.93, "r²SCAN": 7.55}, "at mid-gap": {"HSE06": 6.46, "HISS": 6.67, "r²SCAN": 6.62}, "at the conduction edge": {"HSE06": 6.46, "HISS": 6.86, "r²SCAN": 6.62}}}, "reaction_energy_at_mid-gap_eV": {"exchanging atoms with N₂ molecules and H₂ molecules": {"HSE06": -2.99, "HISS": -3.37, "r²SCAN": -3.16}, "from NH₃, giving off H₂": {"HSE06": -1.88, "HISS": -2.14, "r²SCAN": -2.17}}, "effect on the gap of 4H-SiC": {"bare, it has a deep level in the gap; with the passivant, it has a deep level in the gap": ["HSE06", "HISS"], "bare, it is neutral across the gap; with the passivant, it has a deep level in the gap": ["TASK", "r²SCAN"]}, "lowest_held_charges_as_the_Fermi_level_rises_through_that_gap": {"bare": {"HSE06": ["+2", "0"], "HISS": ["+2", "0"], "TASK": ["0"], "r²SCAN": ["0"]}, "passivated": {"HSE06": ["+2", "0"], "HISS": ["+2", "0", "−2"], "TASK": ["+2", "0", "−2"], "r²SCAN": ["+2", "0"]}}, "charge_transition_levels_eV": {"bare": {"+2/+1, which are never the lowest together in HSE06": {"HSE06": 0.46, "HISS": 0.8, "TASK": -0.06, "r²SCAN": 0.01}, "+2/0": {"HSE06": 0.25, "HISS": 0.57, "TASK": -0.24, "r²SCAN": -0.13}, "+1/0, which are never the lowest together in HSE06": {"HSE06": 0.03, "HISS": 0.34, "TASK": -0.41, "r²SCAN": -0.26}}, "passivated": {"+4/+3, which are never the lowest together in HSE06": {"HSE06": -0.06, "HISS": 0.13, "TASK": -0.57, "r²SCAN": -0.5}, "+4/+2": {"HSE06": -1.0, "HISS": -0.83, "TASK": -1.65, "r²SCAN": -1.42}, "+3/+2, which are never the lowest together in HSE06": {"HSE06": -1.94, "HISS": -1.78, "TASK": -2.72, "r²SCAN": -2.34}, "+2/+1, which are never the lowest together in HSE06": {"HSE06": 1.01, "HISS": 1.26, "TASK": 0.63, "r²SCAN": 0.57}, "+2/0": {"HSE06": 0.89, "HISS": 1.2, "TASK": 0.41, "r²SCAN": 0.47}, "+1/0, which are never the lowest together in HSE06": {"HSE06": 0.77, "HISS": 1.14, "TASK": 0.19, "r²SCAN": 0.37}, "0/−1, which are never the lowest together in HSE06": {"HSE06": 3.73, "HISS": 4.11, "TASK": 3.12, "r²SCAN": 3.13}, "0/−2": {"HSE06": 3.14, "HISS": 3.58, "TASK": 2.55, "r²SCAN": 2.61}, "−1/−2, which are never the lowest together in HSE06": {"HSE06": 2.55, "HISS": 3.05, "TASK": 1.99, "r²SCAN": 2.08}}}, "agreement_of_the_functionals": {"spread_of_the_binding_energy_at_mid-gap": "0.21 eV, or 3% of HSE06's binding energy", "all_give_the_reaction_with_the_elements_one_sign": true}, "bare_at_mid-gap_in_HSE06": [{"charge": "0", "net_spin_moment_mu_B": 0, "atoms": [{"atom": "Si199", "bonds_angstrom": {"O266": 1.612, "O251": 1.662, "N188": 1.749, "Si175": 2.449}, "bond_angles_degrees": [94.5, 98.9, 103.6, 109.7, 111.4, 136.8], "iao_charge": 1.33, "iao_charge_in_the_clean_stack": 1.74}, {"atom": "Si175", "bonds_angstrom": {"C159": 1.891, "C160": 1.903, "C157": 1.904, "Si199": 2.449}, "bond_angles_degrees": [92.0, 95.1, 103.2, 108.6, 112.3, 144.2], "iao_charge": 0.7, "iao_charge_in_the_clean_stack": 1.27}], "distances_across_the_defect_angstrom": {"Si199–Si175": 2.45}, "new_bonds_angstrom": {"Si175–Si199": 2.45}, "largest_move_of_a_host_atom_angstrom": {"within 5 Å": 0.31, "beyond": 0.21}, "included_correction_for_periodic_images_eV": 0.0}], "passivated_in_HSE06": [{"charge": "+4", "net_spin_moment_mu_B": 0, "atoms": [{"atom": "N284", "bonds_angstrom": {"C181": 1.303, "Si175": 1.848, "Si199": 1.856}, "bond_angles_degrees": [110.4, 112.7, 113.1], "iao_charge": -0.55}, {"atom": "H285", "bonds_angstrom": {"O261": 1.02}, "iao_charge": 0.4}, {"atom": "Si168", "bonds_angstrom": {"C155": 1.792, "C154": 1.794, "C152": 1.819}, "bond_angles_degrees": [117.0, 119.0, 119.6], "iao_charge": 1.18, "iao_charge_in_the_clean_stack": 0.98}, {"atom": "C181", "bonds_angstrom": {"H182": 1.096, "N284": 1.303, "Si166": 2.015}, "bond_angles_degrees": [114.8, 117.5, 125.3], "iao_charge": -0.1, "iao_charge_in_the_clean_stack": -0.79}, {"atom": "Si178", "bonds_angstrom": {"C153": 1.788, "C160": 1.805, "C152": 1.819}, "bond_angles_degrees": [114.6, 119.1, 119.6], "iao_charge": 1.18, "iao_charge_in_the_clean_stack": 0.99}], "new_bonds_angstrom": {"Si175–N284": 1.85, "C181–N284": 1.3, "Si199–N284": 1.86, "O261–H285": 1.02}, "broken_bonds_angstrom": {"Si168–C181": 4.39, "Si178–C181": 3.47}, "largest_move_of_a_host_atom_angstrom": {"within 5 Å": 2.21, "beyond": 0.38}, "localised_orbitals": [{"eV": 0.2, "spin": "both", "filling": 0.0, "share_on_the_near_atoms": 0.61, "largest_shares": {"C181": 0.28, "N284": 0.14, "Si178": 0.09, "Si168": 0.06}}, {"eV": 0.62, "spin": "both", "filling": 0.0, "share_on_the_near_atoms": 0.27, "largest_shares": {"Si168": 0.25, "C181": 0.12, "Si178": 0.07, "N284": 0.05}}], "included_correction_for_periodic_images_eV": 1.51}, {"charge": "+3", "net_spin_moment_mu_B": 1, "atoms": [{"atom": "N284", "bonds_angstrom": {"C181": 1.405, "Si175": 1.765, "Si199": 1.766}, "bond_angles_degrees": [107.1, 110.8, 117.1], "iao_charge": -0.73}, {"atom": "H285", "bonds_angstrom": {"O261": 1.025}, "iao_charge": 0.4}, {"atom": "C181", "bonds_angstrom": {"H182": 1.088, "N284": 1.405, "Si166": 1.939}, "bond_angles_degrees": [115.6, 116.1, 126.1], "iao_charge": -0.34, "iao_charge_in_the_clean_stack": -0.79}, {"atom": "Si168", "bonds_angstrom": {"C154": 1.793, "C155": 1.797, "C152": 1.805}, "bond_angles_degrees": [117.4, 118.8, 119.3], "iao_charge": 1.18, "iao_charge_in_the_clean_stack": 0.98}, {"atom": "Si178", "bonds_angstrom": {"C160": 1.809, "C153": 1.816, "C152": 1.824}, "bond_angles_degrees": [115.5, 116.4, 117.4], "iao_charge": 1.15, "iao_charge_in_the_clean_stack": 0.99}], "new_bonds_angstrom": {"Si175–N284": 1.76, "C181–N284": 1.4, "Si199–N284": 1.77, "O261–H285": 1.03}, "broken_bonds_angstrom": {"Si168–C181": 4.23, "Si178–C181": 3.12}, "largest_move_of_a_host_atom_angstrom": {"within 5 Å": 2.01, "beyond": 0.39}, "hirshfeld_spins": {"C181": 0.46, "N284": 0.12, "Si166": 0.08, "Si178": 0.07}, "hyperfine_couplings_MHz": [{"atom": "C181", "isotope": "C-13", "isotropic": 81.7, "principal_values": [28.0, 29.7, 187.2]}, {"atom": "Si199", "isotope": "Si-29", "isotropic": -62.5, "principal_values": [-73.6, -57.1, -56.8]}, {"atom": "Si178", "isotope": "Si-29", "isotropic": -14.0, "principal_values": [-28.8, -7.2, -6.1]}, {"atom": "N284", "isotope": "N-14", "isotropic": 11.6, "principal_values": [6.3, 6.4, 22.1]}], "localised_orbitals": [{"eV": -0.8, "spin": "up", "filling": 1.0, "share_on_the_near_atoms": 0.76, "largest_shares": {"C181": 0.36, "N284": 0.19, "Si166": 0.06, "H182": 0.06}}], "included_correction_for_periodic_images_eV": 0.85}, {"charge": "+2", "net_spin_moment_mu_B": 0, "atoms": [{"atom": "N284", "bonds_angstrom": {"C181": 1.502, "Si175": 1.734, "Si199": 1.735}, "bond_angles_degrees": [110.1, 111.3, 113.0], "iao_charge": -0.82}, {"atom": "H285", "bonds_angstrom": {"C181": 1.094}, "iao_charge": 0.19}, {"atom": "Si168", "bonds_angstrom": {"C154": 1.794, "C155": 1.797, "C152": 1.819}, "bond_angles_degrees": [117.3, 118.3, 119.5], "iao_charge": 1.19, "iao_charge_in_the_clean_stack": 0.98}, {"atom": "C181", "bonds_angstrom": {"H182": 1.092, "H285": 1.094, "N284": 1.502, "Si166": 1.974}, "bond_angles_degrees": [104.9, 108.4, 109.0, 110.6, 111.0, 112.6], "iao_charge": -0.47, "iao_charge_in_the_clean_stack": -0.79}, {"atom": "Si178", "bonds_angstrom": {"C153": 1.798, "C160": 1.8, "C152": 1.826}, "bond_angles_degrees": [114.6, 118.5, 118.9], "iao_charge": 1.18, "iao_charge_in_the_clean_stack": 0.99}], "new_bonds_angstrom": {"Si175–N284": 1.73, "C181–N284": 1.5, "C181–H285": 1.09, "Si199–N284": 1.73}, "broken_bonds_angstrom": {"Si168–C181": 4.25, "Si178–C181": 3.31}, "largest_move_of_a_host_atom_angstrom": {"within 5 Å": 2.27, "beyond": 0.13}, "localised_orbitals": [{"eV": -1.43, "spin": "both", "filling": 1.0, "share_on_the_near_atoms": 0.36, "largest_shares": {"N284": 0.19, "C159": 0.04, "N5": 0.03, "O233": 0.03}}, {"eV": 1.32, "spin": "both", "filling": 0.0, "share_on_the_near_atoms": 0.27, "largest_shares": {"Si168": 0.29, "Si178": 0.15, "C152": 0.04}}], "included_correction_for_periodic_images_eV": 0.24}, {"charge": "+1", "net_spin_moment_mu_B": 1, "atoms": [{"atom": "N284", "bonds_angstrom": {"C181": 1.506, "Si199": 1.731, "Si175": 1.737}, "bond_angles_degrees": [110.2, 111.0, 113.0], "iao_charge": -0.82}, {"atom": "H285", "bonds_angstrom": {"C181": 1.094}, "iao_charge": 0.19}, {"atom": "Si168", "bonds_angstrom": {"C154": 1.872, "C155": 1.875, "C152": 1.891}, "bond_angles_degrees": [110.2, 110.5, 112.6], "iao_charge": 0.76, "iao_charge_in_the_clean_stack": 0.98}, {"atom": "C181", "bonds_angstrom": {"H182": 1.091, "H285": 1.094, "N284": 1.506, "Si166": 1.972}, "bond_angles_degrees": [105.1, 108.4, 108.5, 110.6, 110.9, 113.1], "iao_charge": -0.47, "iao_charge_in_the_clean_stack": -0.79}, {"atom": "Si178", "bonds_angstrom": {"C152": 1.804, "C160": 1.805, "C153": 1.807}, "bond_angles_degrees": [115.4, 118.0, 119.1], "iao_charge": 1.17, "iao_charge_in_the_clean_stack": 0.99}], "new_bonds_angstrom": {"Si175–N284": 1.74, "C181–N284": 1.51, "C181–H285": 1.09, "Si199–N284": 1.73}, "broken_bonds_angstrom": {"Si168–C181": 4.08, "Si178–C181": 3.31}, "largest_move_of_a_host_atom_angstrom": {"within 5 Å": 2.27, "beyond": 0.13}, "hirshfeld_spins": {"Si168": 0.56}, "hyperfine_couplings_MHz": [{"atom": "Si168", "isotope": "Si-29", "isotropic": -519.8, "principal_values": [-659.0, -450.5, -450.0]}, {"atom": "C152", "isotope": "C-13", "isotropic": 30.2, "principal_values": [26.4, 26.6, 37.6]}, {"atom": "Si139", "isotope": "Si-29", "isotropic": -30.6, "principal_values": [-36.4, -28.0, -27.3]}, {"atom": "C154", "isotope": "C-13", "isotropic": 21.5, "principal_values": [16.0, 16.2, 32.2]}], "localised_orbitals": [{"eV": -1.03, "spin": "up", "filling": 1.0, "share_on_the_near_atoms": 0.5, "largest_shares": {"N284": 0.26, "C159": 0.05}}, {"eV": -1.02, "spin": "down", "filling": 1.0, "share_on_the_near_atoms": 0.48, "largest_shares": {"N284": 0.25, "C159": 0.05}}, {"eV": 0.29, "spin": "up", "filling": 1.0, "share_on_the_near_atoms": 0.74, "largest_shares": {"Si168": 0.48, "C154": 0.07}}, {"eV": 2.18, "spin": "down", "filling": 0.0, "share_on_the_near_atoms": 0.61, "largest_shares": {"Si178": 0.29, "Si168": 0.12, "C160": 0.04}}, {"eV": 2.26, "spin": "up", "filling": 0.0, "share_on_the_near_atoms": 0.59, "largest_shares": {"Si178": 0.34, "C152": 0.06, "C153": 0.05}}, {"eV": 2.71, "spin": "down", "filling": 0.0, "share_on_the_near_atoms": 0.62, "largest_shares": {"Si168": 0.33, "Si178": 0.07, "C152": 0.06}}], "included_correction_for_periodic_images_eV": 0.07}, {"charge": "0", "net_spin_moment_mu_B": 0, "atoms": [{"atom": "N284", "bonds_angstrom": {"C181": 1.483, "Si175": 1.741, "Si199": 1.742}, "bond_angles_degrees": [99.2, 107.5, 128.9], "iao_charge": -0.8}, {"atom": "H285", "bonds_angstrom": {"C181": 1.087}, "iao_charge": 0.21}, {"atom": "Si168", "bonds_angstrom": {"H182": 1.491, "C152": 1.86, "C154": 1.875, "C155": 1.878}, "bond_angles_degrees": [107.7, 109.3, 109.7, 109.7, 109.8, 110.6], "iao_charge": 0.91, "iao_charge_in_the_clean_stack": 0.98}, {"atom": "C181", "bonds_angstrom": {"H285": 1.087, "N284": 1.483, "Si166": 2.004, "Si178": 2.114}, "bond_angles_degrees": [81.8, 111.2, 112.1, 113.1, 115.9, 119.4], "iao_charge": -0.47, "iao_charge_in_the_clean_stack": -0.79}, {"atom": "H182", "bonds_angstrom": {"Si168": 1.491}, "iao_charge": -0.13, "iao_charge_in_the_clean_stack": 0.19}], "new_bonds_angstrom": {"Si168–H182": 1.49, "Si175–N284": 1.74, "C181–N284": 1.48, "C181–H285": 1.09, "Si199–N284": 1.74}, "broken_bonds_angstrom": {"Si168–C181": 3.74, "C181–H182": 3.34}, "largest_move_of_a_host_atom_angstrom": {"within 5 Å": 1.87, "beyond": 0.25}, "localised_orbitals": [{"eV": -0.11, "spin": "both", "filling": 1.0, "share_on_the_near_atoms": 0.84, "largest_shares": {"N284": 0.28, "C181": 0.16, "Si166": 0.11, "Si178": 0.07}}], "included_correction_for_periodic_images_eV": 0.0, "near_atoms_angstrom": {"C181": [0.49, 0.13, -0.54], "N284": [-0.94, -0.28, -0.44], "H285": [0.94, 0.28, 0.44], "Si199": [-1.61, -1.74, 0.24], "Si175": [-1.36, -0.25, -2.13], "Si166": [1.5, -0.88, -1.94], "Si178": [0.73, 1.7, -1.93], "O266": [-1.68, -1.68, 1.83], "O282": [0.67, 2.83, 0.77], "O251": [-0.67, -2.95, -0.38], "C159": [-0.09, -1.5, -2.73], "C160": [-0.94, 1.46, -2.71], "O232": [-1.72, 2.83, -0.43], "C152": [2.11, 0.72, -2.68], "Si180": [-0.52, -3.16, -2.02], "O256": [1.67, -1.94, 2.89], "N188": [-3.27, -2.05, -0.25], "H182": [3.67, 1.14, -0.5], "C157": [-3.07, -0.72, -2.64], "Si168": [3.77, 1.19, -1.99], "C154": [5.09, 0.0, -2.58], "C155": [4.2, 2.94, -2.52]}}, {"charge": "−1", "net_spin_moment_mu_B": 1, "atoms": [{"atom": "N284", "bonds_angstrom": {"Si199": 1.638, "Si175": 1.643}, "bond_angles_degrees": [111.1], "iao_charge": -1.18}, {"atom": "H285", "bonds_angstrom": {"C181": 1.094}, "iao_charge": 0.2}, {"atom": "Si178", "bonds_angstrom": {"C160": 1.858, "C152": 1.859, "C153": 1.888}, "bond_angles_degrees": [110.5, 111.4, 112.1], "iao_charge": 0.75, "iao_charge_in_the_clean_stack": 0.99}, {"atom": "C181", "bonds_angstrom": {"H182": 1.084, "H285": 1.094, "Si166": 1.966, "Si168": 1.979}, "bond_angles_degrees": [84.7, 106.5, 108.8, 109.2, 121.8, 123.2], "iao_charge": -0.81, "iao_charge_in_the_clean_stack": -0.79}], "new_bonds_angstrom": {"Si175–N284": 1.64, "C181–H285": 1.09, "Si199–N284": 1.64}, "broken_bonds_angstrom": {"Si178–C181": 3.13}, "largest_move_of_a_host_atom_angstrom": {"within 5 Å": 1.58, "beyond": 0.08}, "hirshfeld_spins": {"Si178": 0.51}, "hyperfine_couplings_MHz": [{"atom": "Si178", "isotope": "Si-29", "isotropic": -573.7, "principal_values": [-720.7, -500.5, -499.9]}, {"atom": "O282", "isotope": "O-17", "isotropic": -31.7, "principal_values": [-40.7, -27.2, -27.2]}, {"atom": "Si138", "isotope": "Si-29", "isotropic": -29.6, "principal_values": [-34.8, -27.6, -26.5]}, {"atom": "C153", "isotope": "C-13", "isotropic": 25.1, "principal_values": [20.1, 20.5, 34.6]}], "localised_orbitals": [{"eV": 0.35, "spin": "down", "filling": 1.0, "share_on_the_near_atoms": 0.83, "largest_shares": {"N284": 0.49}}, {"eV": 0.93, "spin": "up", "filling": 1.0, "share_on_the_near_atoms": 0.89, "largest_shares": {"N284": 0.6}}, {"eV": 0.98, "spin": "down", "filling": 1.0, "share_on_the_near_atoms": 0.9, "largest_shares": {"N284": 0.62}}, {"eV": 1.95, "spin": "up", "filling": 1.0, "share_on_the_near_atoms": 0.73, "largest_shares": {"Si178": 0.42, "C153": 0.07, "C152": 0.07}}], "included_correction_for_periodic_images_eV": 0.12}, {"charge": "−2", "net_spin_moment_mu_B": 0, "atoms": [{"atom": "N284", "bonds_angstrom": {"Si199": 1.636, "Si175": 1.639}, "bond_angles_degrees": [111.7], "iao_charge": -1.18}, {"atom": "H285", "bonds_angstrom": {"Si166": 1.476}, "iao_charge": -0.1}, {"atom": "Si166", "bonds_angstrom": {"H285": 1.476, "C159": 1.87, "C152": 1.873, "C151": 1.891}, "bond_angles_degrees": [105.7, 107.7, 108.2, 109.4, 112.8, 113.0], "iao_charge": 0.91, "iao_charge_in_the_clean_stack": 1.0}, {"atom": "C181", "bonds_angstrom": {"H182": 1.094, "Si211": 1.979, "Si178": 2.017, "Si168": 2.021}, "bond_angles_degrees": [82.4, 102.5, 106.7, 109.0, 110.1, 137.4], "iao_charge": -0.88, "iao_charge_in_the_clean_stack": -0.79}], "new_bonds_angstrom": {"Si166–H285": 1.48, "Si175–N284": 1.64, "C181–Si211": 1.98, "Si199–N284": 1.64}, "broken_bonds_angstrom": {"Si166–C181": 3.29}, "largest_move_of_a_host_atom_angstrom": {"within 5 Å": 1.14, "beyond": 0.37}, "localised_orbitals": [{"eV": 0.8, "spin": "both", "filling": 1.0, "share_on_the_near_atoms": 0.85, "largest_shares": {"N284": 0.5}}, {"eV": 1.39, "spin": "both", "filling": 1.0, "share_on_the_near_atoms": 0.93, "largest_shares": {"N284": 0.62}}], "included_correction_for_periodic_images_eV": 0.51}], "hydrogen's_vibrations_in_r²SCAN": {"charge": "0", "stretches_with_only_that_bond's_atoms_moving_per_cm": [{"bond": "C181–H285", "length_angstrom": 1.087, "with_H": {"harmonic": 3119, "anharmonic_fundamental": 2997}, "with_D": {"harmonic": 2290, "anharmonic_fundamental": 2224}}]}, "higher_forms_with_the_passivant": {"charge +2": {"r²SCAN": [{"eV_higher": 0.25, "net_spin_moment_mu_B": 0, "new_bonds_angstrom": {"Si175–N284": 1.84, "C181–N284": 1.57, "Si199–N284": 1.89, "N284–H285": 1.03}, "broken_bonds_angstrom": {"Si168–C181": 3.84}}, {"eV_higher": 0.65, "net_spin_moment_mu_B": 0, "new_bonds_angstrom": {"Si166–H182": 1.49, "Si175–N284": 1.81, "C181–N284": 1.3, "C181–H285": 1.09, "Si199–N284": 1.87}, "broken_bonds_angstrom": {"Si166–C181": 2.91, "Si168–C181": 4.36, "C181–H182": 2.28}}, {"eV_higher": 1.94, "net_spin_moment_mu_B": 0, "new_bonds_angstrom": {"Si175–N284": 1.75, "C181–N284": 1.49, "Si199–N284": 1.75, "O261–H285": 1.04}, "broken_bonds_angstrom": {"Si168–C181": 3.92}}, {"eV_higher": 2.46, "net_spin_moment_mu_B": 0, "new_bonds_angstrom": {"Si175–N284": 1.68, "C181–H285": 1.1, "Si199–N284": 1.7}, "broken_bonds_angstrom": {"Si178–C181": 3.27}}, {"eV_higher": 3.97, "net_spin_moment_mu_B": 0, "new_bonds_angstrom": {"C152–C181": 1.76, "Si175–N284": 1.68, "Si178–H285": 1.44, "Si199–N284": 1.7}, "broken_bonds_angstrom": {"Si178–C181": 2.76}}, {"eV_higher": 4.35, "net_spin_moment_mu_B": 0, "new_bonds_angstrom": {"Si175–N284": 1.68, "Si199–N284": 1.69, "O282–H285": 0.98}}]}, "charge +1": {"HSE06": [{"eV_higher": 0.08, "net_spin_moment_mu_B": 1, "new_bonds_angstrom": {"Si168–H182": 1.49, "Si175–N284": 1.76, "C181–N284": 1.41, "C181–H285": 1.09, "Si199–N284": 1.76}, "broken_bonds_angstrom": {"Si168–C181": 4.04, "Si178–C181": 3.11, "C181–H182": 3.59}}], "r²SCAN": [{"eV_higher": 1.13, "net_spin_moment_mu_B": 1, "new_bonds_angstrom": {"Si175–N284": 1.72, "C181–H285": 1.1, "Si199–N284": 1.73}, "broken_bonds_angstrom": {"Si178–C181": 3.26}}, {"eV_higher": 1.81, "net_spin_moment_mu_B": 1, "new_bonds_angstrom": {"Si175–N284": 1.65, "C181–H285": 1.08, "Si199–N284": 1.66}, "broken_bonds_angstrom": {"Si168–C181": 3.62, "Si178–C181": 3.6}}, {"eV_higher": 2.22, "net_spin_moment_mu_B": 1, "new_bonds_angstrom": {"Si175–N284": 1.73, "N187–H285": 1.06, "Si199–N284": 1.72}}, {"eV_higher": 2.64, "net_spin_moment_mu_B": 1, "new_bonds_angstrom": {"C152–C181": 1.76, "Si175–N284": 1.72, "Si178–H285": 1.44, "Si199–N284": 1.73}, "broken_bonds_angstrom": {"Si178–C181": 2.76}}, {"eV_higher": 3.08, "net_spin_moment_mu_B": 1, "new_bonds_angstrom": {"Si175–N284": 1.73, "Si199–N284": 1.73, "O282–H285": 0.98}}]}, "charge 0": {"r²SCAN": [{"eV_higher": 0.26, "net_spin_moment_mu_B": 0, "new_bonds_angstrom": {"Si175–N284": 1.73, "Si199–N284": 1.71, "N284–H285": 1.01}}, {"eV_higher": 0.31, "net_spin_moment_mu_B": 0, "new_bonds_angstrom": {"Si175–N284": 1.72, "Si199–N284": 1.71, "N284–H285": 1.01}}, {"eV_higher": 1.23, "net_spin_moment_mu_B": 0, "new_bonds_angstrom": {"Si175–N284": 1.64, "C181–H285": 1.1, "Si199–N284": 1.65}, "broken_bonds_angstrom": {"Si178–C181": 3.26}}]}, "charge −1": {"r²SCAN": [{"eV_higher": 0.13, "net_spin_moment_mu_B": 1, "new_bonds_angstrom": {"Si175–N284": 1.64, "C181–H285": 1.08, "Si199–N284": 1.63}, "broken_bonds_angstrom": {"Si168–C181": 3.08}}, {"eV_higher": 0.78, "net_spin_moment_mu_B": 1, "new_bonds_angstrom": {"Si166–H285": 1.48, "Si175–N284": 1.72, "C181–Si211": 1.98, "Si199–N284": 1.72}, "broken_bonds_angstrom": {"Si166–C181": 3.29}}]}, "charge −2": {"r²SCAN": [{"eV_higher": 0.47, "net_spin_moment_mu_B": 0, "new_bonds_angstrom": {"Si175–N284": 1.73, "C181–Si211": 1.96, "Si199–N284": 1.7, "N284–H285": 1.01}, "broken_bonds_angstrom": {"Si166–C181": 3.17}}, {"eV_higher": 1.0, "net_spin_moment_mu_B": 0, "new_bonds_angstrom": {"Si175–N284": 1.64, "C181–H285": 1.08, "Si199–N284": 1.63}, "broken_bonds_angstrom": {"Si168–C181": 3.04}}, {"eV_higher": 1.08, "net_spin_moment_mu_B": 0, "new_bonds_angstrom": {"Si175–N284": 1.65, "C181–H285": 1.09, "Si199–N284": 1.63}, "broken_bonds_angstrom": {"Si178–C181": 3.09}}]}}, "charges_tried_and_not_held_with_the_passivant": {"HSE06": {"+6": "a hole lay in the stack's own filled states, wholly or in part"}, "r²SCAN": {"+6": "a hole lay in the stack's own filled states, wholly or in part", "−3": "an electron lay in the stack's own empty states, wholly or in part", "−4": "an electron lay in the stack's own empty states, wholly or in part"}}, "run_times": ["r²SCAN relaxation in our DFT code, 14 runs (282 to 283 atoms): 42 to 236 s each on 16 vCPUs (AMD EPYC).", "search of the defect's forms with the learned potential PET-MAD, 4 runs (282 to 284 atoms): 400 to 737 s each on 16 vCPUs (AMD EPYC, Intel Xeon).", "r²SCAN single point with a search for lower states in our DFT code, 4 runs (282 to 283 atoms): 93 to 158 s each on 16 vCPUs (AMD EPYC).", "r²SCAN rough single points on the proposed forms in our DFT code, 10 runs (282 to 284 atoms): 30 to 148 s each on 16 vCPUs (AMD EPYC, AMD EPYC 9755, Intel Xeon, Intel Xeon 6975P-C).", "relaxations with a learned potential, and not DFT, 16 runs (282 to 284 atoms): 5 to 16 s each on one shared H100.", "HSE06 relaxation in our DFT code, 4 runs (282 to 283 atoms): 179 to 448 s each on 16 vCPUs (AMD EPYC).", "HSE06 single point with a search for lower states in our DFT code, 8 runs (283 to 284 atoms): 31 to 51 s each on one H100.", "HSE06 single point with a search for lower states in our DFT code, 3 runs (282 atoms): 439 to 588 s each on 32 vCPUs (AMD EPYC).", "r²SCAN relaxation in our DFT code, 65 runs (283 to 284 atoms): 10 to 36 s each on one H100.", "r²SCAN single point with a search for lower states in our DFT code, 10 runs (284 atoms): 11 to 22 s each on one H100.", "HSE06 relaxation in our DFT code, 11 runs (284 atoms): 14 to 54 s each on one H100.", "HISS single point with a search for lower states in our DFT code, 4 runs (282 to 283 atoms): 47 to 61 s each on one H200.", "TASK single point with a search for lower states in our DFT code, 4 runs (282 to 283 atoms): 86 to 138 s each on 16 vCPUs (AMD EPYC).", "HISS single point with a search for lower states in our DFT code, 7 runs (284 atoms): 47 to 69 s each on one H100.", "TASK single point with a search for lower states in our DFT code, 7 runs (284 atoms): 12 to 20 s each on one H100.", "r²SCAN displacements of hydrogen in our DFT code (284 atoms): 290 s on 16 vCPUs (Intel Xeon 6975P-C)."]}